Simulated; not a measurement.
{"formula": "LaPtAs", "space_group": "P6_3/mmc", "property": "relaxed structure and formation energy", "method": {"name": "r²SCAN", "program": "our DFT code", "known_error": "On compounds other than oxides and halides in our tests, it missed measured formation enthalpies by 0.06 eV per atom and volumes by 1.6% on average. Its competing phases and elements may have used any of our builds. Put on one zero, their energies agreed within 0.13 meV per atom in nine of ten, but about one magnetic run in fifty ended in another state."}, "notes": ["A learned potential took the relaxation's first steps, and DFT finished it. No distortion of lower symmetry was looked for, except any that an order of spins or orbitals brings, so the crystal may be unstable against one.", "The values with spin–orbit coupling rest on a further run, with no atom moved. All the others leave it out. In our tests on six compounds, our DFT code and VASP differed by 0.01 eV per atom on average in the coupling's effect on the formation energy.", "The hull is built from a list of measured and predicted phases of these elements, in the same method. Most of those were relaxed by a learned potential and then loosely by DFT, which in a few left the potential's cell as it was.", "In our tests the cohesive energies of 22 transition metals missed by 0.4 eV per atom on average, and a compound carries its elements' errors in proportion.", "The states at the Fermi level are averaged over about 0.1 eV.", "A label such as La1 counts that element's sites, in the structure's order.", "The formation energy is relative to double hcp La, fcc Pt and black As (not its usual form)."], "structure": {"cell": {"a": 4.376, "c": 16.307}, "sites": [["La", "2a", 0, 0, 0], ["La", "2b", 0, 0, 0.25], ["Pt", "4f", "1/3", "2/3", 0.1289], ["As", "4f", "1/3", "2/3", 0.6214]], "relaxed_in": "r²SCAN", "before_relaxation": {"source": "a calculated one from the Alexandria database", "space_group": "P6_3/mmc", "cell": {"a": 4.404, "c": 16.209}, "sites": [["La", "2a", 0, 0, 0], ["La", "2b", 0, 0, 0.25], ["Pt", "4f", "1/3", "2/3", 0.1299], ["As", "4f", "1/3", "2/3", 0.6202]]}}, "values": {"formation_energy_eV_per_atom": -1.473, "energy_above_hull_meV_per_atom": 0, "cohesive_energy_eV_per_atom": 5.63, "band_gap_eV": 0.0, "states_at_fermi_level_per_eV_per_atom": 0.21, "unenhanced_sommerfeld_coefficient_mJ_per_K2_per_mol_of_atoms": 0.49, "density_g_per_cm3": 10.04, "volume_Å3_per_atom": 22.53, "magnetic_order": "none", "formation_energy_with_spin_orbit_eV_per_atom": -1.453, "band_gap_with_spin_orbit_eV": 0.0, "states_at_fermi_level_with_spin_orbit_per_eV_per_atom": 0.2, "dimensions_of_bonding": 3, "is_polar": false, "nearest_neighbours_Å": {"Pt–As": 2.53, "La–As": 3.21, "La–Pt": 3.21}, "neighbours": {"La1": "6 As at 3.21 Å and 6 Pt at 3.29 Å [LaAs₆ octahedron, angles 86 to 94°]", "La2": "6 Pt at 3.21 Å and 6 As at 3.28 Å [LaAs₆ trigonal prism]", "Pt": "3 As at 2.53 Å and 6 La (3 at 3.21 and 3 at 3.29 Å) [PtAs₃ trigonal plane]", "As": "3 Pt at 2.53 Å and 6 La (3 at 3.21 and 3 at 3.28 Å)"}, "shortest_distances_of_other_pairs_Å": {"Pt–Pt": 3.95}, "lowest_mixture_of_other_formulas": [{"formula": "La5Pt2As5", "space_group": "P-3m1", "share_of_atoms": 0.675, "formation_energy_eV_per_atom": -1.656, "structure_is_from": "our own calculations"}, {"formula": "La2Pt8As", "space_group": "Amm2", "share_of_atoms": 0.286, "formation_energy_eV_per_atom": -0.944, "structure_is_by_analogy": true}, {"formula": "PtAs2", "space_group": "Pa-3", "share_of_atoms": 0.039, "formation_energy_eV_per_atom": -0.592, "structure_is_from": "the Materials Project"}], "energy_above_that_mixture_meV_per_atom": -62}, "notes_on_the_results": {"notes": ["Through its 6 As, each La shares faces with 2 La, edges with 6 La and 6 Pt, and corners with 12 La (La–As–La 134°) and 6 Pt. Through its 3 As, Pt shares edges with 6 La, and corners with 6 La and 6 Pt (Pt–As–Pt 120°).", "The relaxed crystal is itself among the listed phases, one built by analogy with a form of SmPtAs.", "No lower state came from starting with parallel spins.", "It has no gap, as the valence and conduction bands overlap, by at least 0.51 eV.", "With spin–orbit coupling it has no gap, as the valence and conduction bands overlap by at least 0.38 eV. Without it there is none, as they overlap by at least 0.51 eV. The two overlaps come from different k-points, so a change in them needn't all be the coupling's."]}, "run_times": {"relaxation_and_ground_state": ["The learned potential PET-MAD, first guess at the structure, which DFT may not use (12 atoms): 17 s on 4 vCPUs (AMD EPYC).", "Our DFT code, r²SCAN single point, 5 runs (12 atoms): from 10 s (192 k-points, light settings) to 20 s (192 k-points, spin-polarised, light settings) on 4 vCPUs (AMD EPYC), summing to 85 s.", "Our DFT code, r²SCAN relaxation (12 atoms, 243 k-points, 6 steps): 10 s on 16 vCPUs (AMD EPYC).", "Our DFT code, r²SCAN single point with band energies, 2 runs (12 atoms, 243 k-points): 12 s (bands at 90 k-points) and 16 s (bands at 248 k-points) on 16 vCPUs (AMD EPYC).", "Our DFT code, r²SCAN single point with band energies, 2 runs (12 atoms, 243 k-points): 20 s (bands at 10 k-points) and 22 s (bands at 18 k-points) on 4 vCPUs (AMD EPYC).", "Our DFT code, r²SCAN single point with density of states (12 atoms, 98 k-points, 784-point k-mesh for the density of states): 24 s on 4 vCPUs (AMD EPYC).", "Our DFT code, r²SCAN+SOC single point with density of states (12 atoms, 98 k-points, 784-point k-mesh for the density of states): 32 s on 16 vCPUs (AMD EPYC).", "Our DFT code, r²SCAN+SOC single point with band energies (12 atoms, 98 k-points, bands at 10 k-points): 14 s on 16 vCPUs (AMD EPYC).", "Together these used 34 vCPU-minutes."]}}